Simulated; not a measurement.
{"material": "amorphous SiO₂/largely crystalline HfO₂ with an oxide layer of Tl, at 3.6×10¹⁴ cations/cm²", "family": "thinner and thicker dipole layers between amorphous silica and largely crystalline hafnia", "design": {"dopant": "Tl", "codopant": null, "share": 50, "cations": 4}, "added_cations_1e14_per_cm2": {"Tl": 3.63}, "method": "Learned potentials made this structure. NEP89 quenched the two films, and PET-MAD relaxed them, and then, with every mass set to 25 u, melted the middle of the stack at 5000 K, held it at 3200 K for 4.5 ps, cooled it to 1400 K in 9 ps and then to 100 K, and relaxed it. r²SCAN at 500 eV (PAW, Γ point, dipole correction) then relaxed it for up to 12 steps, towards 0.12 eV/Å. Atoms tagged 0 stayed where the potentials put them, and those tagged 2 moved as one body. The undoped stacks' and crystalline oxides' values were calculated beforehand in the DFT code, with the same PAW files. A threshold shift is the vacuum step of a blank, which is the same stack with a layer of HfO₂, less this stack's. The blank's layer has as many cations as this one. What HSE06 adds to the blank is taken from a blank with eight. No cell was tested for whether bonds still join the silica to the hafnia.", "check_against_measurements": "At this dose the method failed its check. With La, Al and Y, mean shifts from the blank were 0.165 V off, where predicting no shift gives 0.166, though the three came out in the measured order. From the stack with no layer, which wasn't the check's zero, they were 0.05 V off. The measured values were interpolated or scaled from other doses, and the other elements and quantities are unchecked at this one. No measured shift was compared for Tl.", "limits": "There is no silicon channel, gate metal or fixed charge, and the layer was put at the interface by hand. The potentials have no explicit long-range electrostatics. PET-MAD's energies favour large dipoles more than r²SCAN's do, so it probably exaggerates differences between layers. The slab's free faces can set its gap. The melt's height is fixed by an assumed volume for each oxide, which the added thickness mostly repeats.", "note": "This is one small glass. Its step scatters from glass to glass by 0.6 to 1.2 V, depending on the layer, so only the mean of many is a prediction. A state's shares are as the DFT code divides it among the atoms, and another division would give other shares.", "zero_of_the_shifts": "The blank only adds HfO₂ to HfO₂, which should shift nothing, yet its vacuum step lies 0.21 ± 0.05 V from that of the stack with no layer, for an unknown cause. So the zero of these shifts is unsure by about that much, and those from the blank were mostly more negative than the measured ones.", "threshold_shift_of_all_cells_V": {"mean": -0.675, "standard_error": 0.078, "cells": 127, "mean_from_the_stack_with_no_layer": -0.463}, "r2SCAN": {"vacuum_step_hafnia_less_silica_eV": -0.374, "slab_gap_eV": 3.406, "highest_filled_state_shares": {"O": 0.65, "Si": 0.01, "Hf": 0.03, "Tl": 0.31}, "lowest_empty_state_shares": {"O": 0.36, "Si": 0.01, "Hf": 0.06, "Tl": 0.57}, "threshold_shift_V": -0.896, "largest_force_left_eV_per_angstrom": 0.067, "dopants": {"Tl": {"effective_coordination_number": 2.63, "oxygen_bond_angstrom": 2.588, "share_of_its_oxygens_on_Si": 0.56, "share_of_its_oxygens_on_Hf": 0.44}}, "Si_O_Si_bridges": 46, "oxygens_on_one_Si": 4, "O_O_bonds": 0}, "structure_from_the_learned_potentials": {"cell_angstrom": [10.5, 10.5, 28.0], "elements": "O O Si Si O O O O O Si O O O Si Si Si O O Si O Si O O Si O Si O Si O O O O O O O Si Si O Si O Si Si Si O O O Si Si O Si O O O O Si O O Si O O O O O O Si O O O O O Si O Hf O O O O Hf Hf Hf O O O O O Hf O Hf O Hf O O O O Hf Hf O O Hf O O O Hf Hf Hf O O O O Hf O O Hf O O Hf Hf O O O O O O O O Hf O Hf O O O O Hf O O O Hf Hf O Hf O O Hf O Tl O Tl Tl O Tl", "tags": "010111000101001111101011001110110110000000100001010000011011101101010011221212221111212121112222121211121222112221121122122111121112122122211212111111", "positions_angstrom": [[4.548, 9.423, 6.375], [9.814, 3.433, 9.49], [1.286, 8.733, 8.984], [0.643, 2.563, 9.834], [4.323, 1.753, 13.395], [3.38, 0.786, 10.54], [8.358, 1.677, 8.545], [8.595, 7.397, 7.838], [8.01, 4.345, 7.65], [4.414, 6.47, 10.361], [7.079, 8.586, 5.885], [0.781, 1.487, 11.05], [4.397, 6.359, 8.762], [4.321, 5.8, 7.265], [5.367, 8.418, 12.291], [3.619, 0.273, 13.641], [8.909, 8.768, 10.138], [7.607, 5.307, 12.577], [8.93, 6.055, 11.934], [0.946, 1.65, 8.527], [9.323, 7.409, 9.316], [2.76, 8.645, 8.296], [5.91, 1.342, 9.791], [3.947, 3.333, 13.735], [8.089, 6.135, 5.659], [7.242, 4.876, 6.306], [6.771, 8.939, 11.718], [4.364, 1.859, 9.844], [4.636, 9.583, 13.152], [6.336, 0.711, 5.403], [4.425, 7.967, 11.001], [3.084, 5.706, 10.942], [6.229, 2.314, 7.442], [5.573, 7.03, 13.172], [2.75, 3.772, 12.677], [0.662, 1.818, 6.916], [0.393, 9.435, 6.309], [3.767, 2.085, 8.377], [6.037, 2.273, 5.845], [2.039, 2.406, 6.34], [8.977, 3.139, 8.114], [6.831, 1.205, 8.443], [1.942, 0.339, 11.15], [0.237, 0.528, 6.01], [6.647, 10.227, 7.822], [4.456, 2.57, 5.704], [3.451, 2.866, 6.96], [8.419, 8.991, 11.717], [1.895, 8.942, 5.867], [2.954, 4.089, 11.104], [9.952, 2.892, 6.831], [6.951, 3.549, 5.333], [3.434, 4.455, 7.242], [9.718, 8.455, 5.716], [8.378, 7.651, 6.251], [4.286, 3.27, 10.64], [1.755, 3.68, 10.134], [3.227, 8.516, 6.722], [8.954, 10.28, 12.457], [10.25, 5.332, 12.458], [2.251, 0.088, 12.719], [3.613, 6.975, 6.395], [5.228, 4.329, 13.355], [5.651, 5.643, 10.994], [6.135, 9.835, 6.325], [8.85, 6.18, 10.281], [0.512, 7.299, 9.161], [8.933, 7.612, 12.481], [0.296, 9.447, 7.922], [5.799, 5.492, 6.699], [6.008, 5.552, 12.589], [1.444, 9.483, 10.411], [1.58, 0.114, 21.137], [5.415, 8.869, 20.658], [9.078, 5.554, 16.879], [0.212, 0.118, 22.61], [9.301, 7.104, 18.863], [9.417, 1.864, 22.237], [1.58, 7.115, 21.136], [9.417, 8.863, 22.24], [3.376, 3.459, 15.212], [9.46, 1.29, 16.779], [3.82, 8.7, 16.993], [6.629, 8.88, 17.07], [5.46, 7.118, 22.616], [7.887, 7.15, 17.432], [8.272, 0.114, 22.666], [5.219, 5.356, 18.496], [2.692, 1.864, 20.853], [10.417, 5.308, 18.471], [4.122, 3.408, 18.292], [3.12, 0.166, 15.144], [0.213, 7.117, 22.61], [8.272, 3.615, 22.664], [4.165, 8.863, 22.241], [6.829, 7.115, 21.142], [6.579, 5.449, 17.001], [0.165, 5.37, 20.653], [2.574, 10.418, 17.059], [7.94, 1.865, 20.854], [1.318, 8.77, 16.986], [9.086, 8.839, 16.975], [7.844, 3.768, 16.921], [1.58, 3.615, 21.136], [5.208, 8.889, 18.485], [8.272, 7.114, 22.667], [5.461, 0.116, 22.615], [7.941, 5.366, 20.853], [4.08, 7.126, 18.927], [5.458, 1.907, 18.579], [7.943, 8.864, 20.854], [5.461, 3.616, 22.616], [4.164, 5.364, 22.242], [1.314, 7.11, 19.019], [1.336, 3.666, 18.922], [4.165, 1.863, 22.243], [7.995, 0.075, 17.455], [6.572, 7.115, 18.993], [0.166, 8.869, 20.654], [5.414, 5.369, 20.659], [3.803, 5.524, 17.011], [0.212, 3.616, 22.608], [3.02, 3.615, 22.664], [4.16, 0.339, 18.255], [1.306, 5.441, 16.969], [0.093, 1.79, 18.403], [6.563, 3.686, 19.003], [6.83, 0.114, 21.143], [6.581, 0.096, 19.041], [9.306, 0.07, 18.959], [9.364, 3.498, 18.328], [3.02, 0.114, 22.665], [2.647, 7.114, 17.494], [0.165, 1.869, 20.651], [2.694, 8.865, 20.85], [1.364, 0.044, 18.907], [9.416, 5.364, 22.238], [6.828, 3.615, 21.142], [5.414, 1.87, 20.658], [2.577, 3.789, 17.054], [1.709, 1.864, 17.038], [3.019, 7.114, 22.663], [10.463, 8.85, 18.544], [2.692, 5.365, 20.852], [7.533, 2.106, 13.021], [8.199, 3.432, 15.084], [10.466, 3.936, 14.567], [1.442, 6.969, 12.824], [6.79, 1.837, 17.08], [10.359, 10.337, 14.449]]}, "structure_after_r2SCAN": {"cell_angstrom": [10.5, 10.5, 28.0], "elements": "O O Si Si O O O O O Si O O O Si Si Si O O Si O Si O O Si O Si O Si O O O O O O O Si Si O Si O Si Si Si O O O Si Si O Si O O O O Si O O Si O O O O O O Si O O O O O Si O Hf O O O O Hf Hf Hf O O O O O Hf O Hf O Hf O O O O Hf Hf O O Hf O O O Hf Hf Hf O O O O Hf O O Hf O O Hf Hf O O O O O O O O Hf O Hf O O O O Hf O O O Hf Hf O Hf O O Hf O Tl O Tl Tl O Tl", "tags": "010111000101001111101011001110110110000000100001010000011011101101010011221212221111212121112222121211121222112221121122122111121112122122211212111111", "positions_angstrom": [[4.548, 9.423, 6.375], [9.825, 3.426, 9.487], [1.286, 8.733, 8.984], [0.666, 2.572, 9.833], [4.487, 1.654, 13.168], [3.395, 0.781, 10.498], [8.358, 1.677, 8.545], [8.595, 7.397, 7.838], [8.01, 4.345, 7.65], [4.492, 6.429, 10.35], [7.079, 8.586, 5.885], [0.828, 1.503, 11.057], [4.397, 6.359, 8.762], [4.321, 5.8, 7.265], [5.504, 8.327, 12.236], [3.786, 0.201, 13.512], [8.982, 8.75, 10.129], [7.729, 5.246, 12.519], [9.053, 5.976, 11.871], [0.946, 1.65, 8.527], [9.342, 7.39, 9.303], [2.76, 8.645, 8.296], [5.922, 1.328, 9.789], [4.115, 3.207, 13.576], [8.089, 6.135, 5.659], [7.242, 4.876, 6.306], [6.926, 8.831, 11.716], [4.385, 1.855, 9.83], [4.777, 9.507, 13.043], [6.336, 0.711, 5.403], [4.557, 7.93, 10.948], [3.166, 5.694, 10.969], [6.229, 2.314, 7.442], [5.678, 6.934, 13.111], [2.845, 3.688, 12.628], [0.662, 1.818, 6.916], [0.393, 9.435, 6.309], [3.767, 2.085, 8.377], [6.037, 2.273, 5.845], [2.039, 2.406, 6.34], [8.977, 3.139, 8.114], [6.831, 1.205, 8.443], [1.976, 0.335, 11.136], [0.237, 0.528, 6.01], [6.647, 10.227, 7.822], [4.456, 2.57, 5.704], [3.451, 2.866, 6.96], [8.562, 8.921, 11.725], [1.895, 8.942, 5.867], [2.996, 4.082, 11.068], [9.952, 2.892, 6.831], [6.951, 3.549, 5.333], [3.434, 4.455, 7.242], [9.718, 8.455, 5.716], [8.378, 7.651, 6.251], [4.328, 3.289, 10.573], [1.782, 3.695, 10.106], [3.227, 8.516, 6.722], [9.095, 10.195, 12.485], [10.376, 5.228, 12.342], [2.357, 0.05, 12.682], [3.613, 6.975, 6.395], [5.363, 4.23, 13.22], [5.76, 5.595, 10.909], [6.135, 9.835, 6.325], [8.874, 6.14, 10.234], [0.512, 7.299, 9.161], [9.114, 7.528, 12.441], [0.296, 9.447, 7.922], [5.799, 5.492, 6.699], [6.133, 5.474, 12.499], [1.448, 9.49, 10.403], [2.034, -0.19, 20.946], [5.869, 8.564, 20.466], [9.505, 5.236, 16.685], [0.665, -0.186, 22.418], [9.733, 6.804, 18.658], [9.871, 1.56, 22.046], [2.033, 6.81, 20.944], [9.871, 8.558, 22.048], [3.634, 3.233, 15.077], [9.891, 0.995, 16.584], [4.25, 8.429, 16.812], [7.06, 8.579, 16.873], [5.914, 6.813, 22.424], [8.321, 6.846, 17.227], [8.726, -0.19, 22.474], [5.661, 5.061, 18.316], [3.146, 1.56, 20.662], [10.845, 5.018, 18.291], [4.572, 3.104, 18.13], [3.421, 0.047, 15.039], [0.666, 6.813, 22.419], [8.725, 3.31, 22.473], [4.618, 8.559, 22.049], [7.282, 6.81, 20.95], [6.999, 5.148, 16.811], [0.618, 5.066, 20.461], [2.996, 10.133, 16.939], [8.394, 1.56, 20.662], [1.746, 8.476, 16.797], [9.524, 8.538, 16.778], [8.248, 3.468, 16.776], [2.033, 3.31, 20.945], [5.654, 8.595, 18.295], [8.725, 6.809, 22.475], [5.914, -0.188, 22.423], [8.394, 5.061, 20.661], [4.526, 6.841, 18.737], [5.898, 1.601, 18.402], [8.396, 8.559, 20.662], [5.914, 3.312, 22.425], [4.618, 5.06, 22.051], [1.755, 6.815, 18.829], [1.762, 3.388, 18.76], [4.619, 1.559, 22.051], [8.423, -0.23, 17.268], [7.019, 6.812, 18.793], [0.619, 8.564, 20.462], [5.868, 5.065, 20.467], [4.231, 5.218, 16.862], [0.665, 3.311, 22.417], [3.473, 3.311, 22.473], [4.604, 0.043, 18.096], [1.727, 5.152, 16.797], [0.511, 1.493, 18.231], [7.022, 3.383, 18.794], [7.283, -0.191, 20.951], [7.031, -0.212, 18.849], [9.742, -0.231, 18.762], [9.801, 3.196, 18.144], [3.474, -0.19, 22.473], [3.095, 6.826, 17.314], [0.618, 1.565, 20.46], [3.147, 8.56, 20.658], [1.798, -0.27, 18.732], [9.87, 5.06, 22.047], [7.282, 3.31, 20.95], [5.867, 1.565, 20.467], [2.983, 3.502, 16.959], [2.126, 1.58, 16.928], [3.473, 6.81, 22.472], [10.899, 8.542, 18.356], [3.146, 5.06, 20.66], [7.76, 1.982, 12.876], [8.511, 3.126, 14.914], [10.758, 3.687, 14.398], [1.474, 6.852, 13.012], [7.218, 1.522, 16.898], [10.653, 10.014, 14.451]]}, "run_times": ["melt and quench of 2 cells with the learned potential PET-MAD, 64 runs (150 atoms): 1,851 to 4,333 s each on 4 vCPUs (AMD EPYC, Intel Xeon).", "r²SCAN relaxation, 127 runs (150 atoms): 107 to 1,980 s each on 16 vCPUs (AMD EPYC, Intel Xeon).", "HSE06 single point, 4 runs (150 atoms): 478 to 861 s each on 16 vCPUs (AMD EPYC, Intel Xeon)."]}